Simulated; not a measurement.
{"formula": "Fe5Zn4", "space_group": "I4/mmm", "property": "electric field gradients and quadrupole couplings", "method": {"name": "r²SCAN", "program": "dft", "known_error": "In our tests on 74 crystals, none a known magnet or with a U, 83 quadrupole couplings lay typically 10% from the measured ones, but small ones can be far off, and in four salts with nearly degenerate d orbitals Fe's Mössbauer splittings were mostly 1.6 to 3 times too large."}, "notes": ["The gradients are for atoms at rest. Vzz is the tensor's principal value of largest size. A coupling is the size of eQVzz/h, for the isotope's tabulated quadrupole moment Q (Stone, IAEA, INDC(NDS)-0833, 2021). A site's number counts its element's sites in the structure's order.", "The gradients are those of the magnetic state, whose order, uneven filling of the orbitals or slight distortion can give a site a gradient or an asymmetry that the structure's symmetry forbids. Where it makes a site's atoms differ, the largest is given. An NQR line leaves out the hyperfine field of that order, which would split it.", "The remaining notes are on the crystal's structure and ground state.", "r²SCAN puts the magnetic metals Cr, Fe and Co too low in energy beside many of their compounds, so one that has been made can seem unstable, most of all where that element is among its competing phases.", "r²SCAN can give a metal moments that are too large, or that the real one lacks, and can choose the wrong order."], "caution": "Some of these results are doubtful; see the notes after them.", "values": {"sites": {"Fe1": {"Vzz_1e21_V_per_m2": -4.25, "asymmetry": 0.0}, "Fe2": {"Vzz_1e21_V_per_m2": -3.83, "asymmetry": 0.55}, "Zn": {"Vzz_1e21_V_per_m2": -2.18, "asymmetry": 0.68, "Vzz_axis": "at right angles to c (towards a neighbouring Fe)", "isotope": "67Zn", "quadrupole_coupling_size_MHz": 6.44, "highest_NQR_line_MHz": 1.8}}}, "structure": {"cell": {"a": 7.882, "c": 3.624}, "sites": [["Fe", "2a", 0, 0, 0], ["Fe", "8h", 0.3343, 0.3343, 0], ["Zn", "8i", 0.328, 0, 0]], "relaxed_in": "r²SCAN", "starting_structure": "a calculated one from the Alexandria database"}, "ground_state": {"method": "r²SCAN", "program": "dft", "energy_above_hull_meV_per_atom": 34, "magnetic_order": "ferromagnetic"}, "notes_on_the_results": {"notes": ["At Fe1 and Fe2, a coarser mesh of k-points may change the gradient by up to a quarter, or by 0.04 × 10²¹ V/m² where it is small."]}, "run_times": {"this_property": ["r²SCAN single point with electric field gradients, 2 runs (9 atoms, spin-polarised): 36 s (1,536 k-points) and 66 s (3,993 k-points) on 16 vCPUs (AMD EPYC)."]}}